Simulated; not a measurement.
{"formula": "CrBr2", "space_group": "C2/m", "property": "surface energy and band edges", "of": {"face": "(2 0 -1)", "termination": "Br, with Cr at 0.17 Å beneath it as cut"}, "method": {"name": "r²SCAN+U+rVV10 (U = 1 eV on Cr) on a slab, with HSE06 for the band edges that are marked so", "program": "dft", "known_error": "Magnets with a gap are untested, and on ten faces of other crystals ionisation energies were on average 0.8 eV too low in r²SCAN and 0.4 eV off in HSE06, and up to 1.7 and 1.1 too low. No slab in those tests had a U."}, "notes": ["The slab was started in the crystal's magnetic order, and no other was tried at the face.", "Layers, chains or molecules can stay where the learned potential left them, with forces under the limit, so the outer atoms' moves are unsure.", "The moments are sizes, for each element's outermost atoms, however deep those lie. Each is within a sphere whose radius is about 0.4 of its atom's shortest bond, so a change in that bond at the face changes the value by that alone.", "The cut breaks 7.9 Cr–Br (3.00 to 3.03 Å) bonds per nm², for the two new faces together.", "In the slab's middle, the orbitals that have a U started from the crystal's own filling. Near its faces they went on from a thinner slab's, which had started from that too. The free atoms were slightly shaken. The outer ions' other fillings weren't searched, and one may lie lower.", "The slab is bare and stoichiometric. A learned potential (PET-OMat) chose its cut and starting positions, from which r²SCAN+U+rVV10 relaxed it, with its middle held. A reconstruction may have been missed.", "The remaining notes are on the crystal's structure and ground state.", "In our tests on five chlorides and bromides, the gap in r²SCAN with a U was up to 1.5 eV too narrow.", "r²SCAN+U+rVV10 can choose the wrong magnetic order, or give one to a crystal that really has none."], "caution": "Some of these results are doubtful; see the notes after them.", "structure": {"cell": {"a": 7.079, "b": 3.64, "c": 6.235, "beta": 94.61}, "sites": [["Cr", "2a", 0, 0, 0], ["Br", "4i", 0.3511, 0, 0.756]], "relaxed_in": "r²SCAN+U+rVV10 (U = 1 eV on Cr)", "starting_structure": "a calculated one from the Materials Project", "slab": {"atoms": 72, "thickness_A": 19.1, "surface_cell": {"a": 7.15, "b": 14.56, "gamma": 75.2}}}, "values": {"surface_energy_J_per_m2": 0.2, "ionisation_energy_eV": 5.79, "electron_affinity_eV": 4.17, "ionisation_energy_hse06_eV": 6.51, "electron_affinity_hse06_eV": 3.34, "gap_at_face_eV": 1.62, "tensile_surface_stress_averaged_over_directions_N_per_m": 0.1, "outer_atoms_move_out_from_slab_middle_A": {"Br": 0.1}, "moment_within_spheres_of_topmost_atoms_μB": {"Cr": 3.54}, "their_moment_within_spheres_in_the_crystal_μB": {"Cr": 3.56}}, "ground_state": {"method": "r²SCAN+U+rVV10", "program": "dft", "energy_above_hull_meV_per_atom": 0, "magnetic_order": "antiferromagnetic"}, "notes_on_the_results": {"notes": ["In HSE06 the crystal and the slab may have their open shells in different states, so its band edges are less sure.", "The remaining notes are on the crystal's structure and ground state.", "The lowest calculated mixture of competing phases rests on the fitted energy of Cr, with which that metal's compounds are usually off by 0.1 eV for each of its atoms, and seldom by over 0.3. Alloys and other metal-rich compounds of Cr are left out in r²SCAN+U+rVV10, and one of them might lower the mixture.", "In its magnetic order, a distortion strains the crystal by up to 0.2% and shifts atoms by up to 0.02 Å, which is averaged out in the structure that is given."]}, "run_times": {"this_property": ["The learned potential PET-OMat, first guess at the structure, which DFT may not use (12 atoms): 13 s on 4 vCPUs (AMD EPYC).", "The learned potential PET-OMat, screening and relaxations of candidate slabs, 3 runs (at most 96 atoms): from 53 s (1 face) to 4.0 min (14 faces) on 16 vCPUs, summing to 6.0 min.", "r²SCAN+U+rVV10 relaxation in a fixed cell, 9 runs (spin-polarised): from 13 s (12 atoms, 42 k-points, 4 steps) to 6.9 min (72 atoms, 6 k-points, cell with vacuum, 5 steps) on 16 vCPUs, summing to 18 min.", "r²SCAN+U+rVV10 single point, 12 runs (spin-polarised): from 8 s (12 atoms, 48 k-points) to 3.6 min (72 atoms, 6 k-points, cell with vacuum) on 16 vCPUs, summing to 13 min.", "r²SCAN+U+rVV10 single point with band energies, 4 runs (spin-polarised): from 11 s (12 atoms, 36 k-points, bands at 1 k-point) to 15 min (72 atoms, 6 k-points, bands at 17 k-points, cell with vacuum) on 16 vCPUs, summing to 26 min.", "HSE06 single point with band energies (12 atoms, 36 k-points, bands at 7 k-points, spin-polarised): 41 s on 16 vCPUs (Intel Xeon).", "HSE06 single point, 3 runs (spin-polarised, cell with vacuum): from 9.4 min (24 atoms, 4 k-points) to 44 min (48 atoms, 2 k-points) on 16 vCPUs (Intel Xeon), summing to 96 min.", "Together these used 43 vCPU-hours.", "These runs were for 3 cuts of its faces together."]}}